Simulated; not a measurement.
{"material": "amorphous Hf₄₂Ti₃₁Al₁₅Zr₁₂ oxide", "nominal_atomic_percent": {"Al": 5.13, "Hf": 14.36, "O": 65.81, "Ti": 10.6, "Zr": 4.1}, "how_its_cells_were_made": "The learned potential PET-MAD-S 1.6 cooled 6 melts of about 100 atoms (starting temperature 3900 to 4400 K) at 85 to 97 K/ps, with its pressure corrected to DFT's, to 45% of their starting temperature, and then to 300 K in a few ps. VASP, in r²SCAN+rVV10 without spin, then relaxed each glass's atoms and volume at 0 K. Springs kept the hot anions from pairing. So fast a quench leaves more disorder than a real glass has, and the composition may really crystallise or unmix.", "cell": "Number 1 of 6. One cell's values scatter about the glass's.", "atoms_in_the_cell": {"Al": 6, "Hf": 14, "O": 65, "Ti": 10, "Zr": 4}, "structure": {"method": "A learned potential's quench, last relaxed in r²SCAN+rVV10 by our DFT code.", "cubic_cell_side_angstrom": 10.446, "positions_angstrom": {"Al": [[4.83, 5.25, 6.39], [6.22, 5.42, 3.63], [5.94, 0.71, 3.15], [2.21, 2.25, 6.66], [0.47, 9.55, 10.34], [7.51, 6.3, 7.29]], "Hf": [[0.32, 6.51, 8.72], [9.24, 6.51, 3.46], [2.32, 8.04, 3.26], [2.85, 4.75, 8.63], [4.89, 3.4, 1.08], [9.27, 1.19, 9.09], [1.63, 6.09, 5.54], [3.55, 8.17, 10.28], [2.2, 5.22, 1.69], [6.47, 8.18, 2.07], [8.76, 10.37, 2.57], [9.9, 8.69, 5.98], [6.11, 0.5, 10.07], [9.5, 4.19, 6.45]], "O": [[8.42, 7.67, 4.98], [8.82, 3.81, 1.97], [2.56, 6.78, 9.09], [9.54, 10.36, 7.19], [3.53, 4.59, 0.15], [5.89, 1.53, 7.84], [6.79, 10.25, 1.43], [0.95, 3.62, 1.85], [6.5, 9.58, 3.72], [6.19, 3.81, 2.72], [7.52, 1.5, 3.12], [2.05, 9.46, 0.58], [3.0, 7.78, 5.13], [7.78, 8.21, 7.21], [2.27, 1.6, 0.8], [7.5, 2.07, 9.91], [4.81, 4.29, 7.92], [4.88, 9.35, 6.26], [8.68, 8.4, 2.56], [3.22, 5.76, 6.76], [6.3, 4.42, 10.43], [2.61, 1.49, 3.65], [2.95, 9.37, 8.62], [0.79, 0.48, 9.19], [6.73, 6.55, 8.86], [2.63, 7.17, 1.43], [0.43, 7.64, 4.31], [1.0, 7.65, 6.96], [7.9, 10.17, 9.25], [10.33, 5.17, 4.88], [10.28, 8.16, 9.56], [5.19, 7.41, 0.76], [0.03, 5.97, 1.9], [1.46, 9.88, 2.94], [9.8, 0.17, 0.8], [4.81, 2.17, 9.93], [7.31, 6.2, 2.08], [10.23, 1.48, 2.94], [7.13, 0.21, 5.98], [3.29, 0.82, 6.87], [4.72, 1.56, 2.2], [5.57, 9.17, 9.08], [4.2, 10.31, 0.29], [2.27, 5.91, 3.62], [0.96, 4.8, 7.33], [1.27, 9.88, 5.61], [1.06, 5.07, 10.07], [8.67, 2.78, 5.1], [6.02, 6.54, 6.33], [5.09, 4.56, 4.8], [9.29, 6.15, 7.29], [5.21, 1.56, 4.69], [8.99, 2.39, 7.54], [3.57, 3.95, 2.58], [3.97, 9.27, 2.75], [0.7, 2.0, 5.78], [9.44, 10.31, 4.62], [10.07, 2.73, 10.31], [7.86, 5.08, 4.27], [2.38, 2.71, 8.37], [7.67, 7.91, 0.26], [3.01, 3.34, 5.54], [7.51, 4.46, 7.21], [5.79, 7.15, 3.78], [8.94, 5.52, 9.95]], "Ti": [[7.27, 6.07, 0.14], [3.09, 0.23, 2.04], [0.53, 1.98, 1.27], [1.0, 0.83, 4.28], [5.31, 0.72, 6.36], [8.74, 1.07, 5.99], [4.03, 3.02, 4.12], [7.93, 3.31, 3.39], [9.98, 4.57, 0.72], [7.21, 8.48, 8.98]], "Zr": [[6.51, 3.36, 8.62], [2.79, 9.12, 6.64], [2.83, 0.86, 9.36], [6.49, 8.34, 5.39]]}}, "density": {"method": "The volume that VASP's r²SCAN+rVV10 gave after the learned potential's quench.", "known_error": "It was 4% from the measured density (root mean square) in 45 oxide glasses and dense films.", "g_per_cm3": 6.62}, "thermal_conductivity": {"method": "Calculated by the harmonic theory of Allen and Feldman, in r²SCAN+rVV10 without spin, by our plane-wave PAW DFT code. That relaxed the cell's atoms again at its volume, to 0.003 eV/Å, and found its force constants by perturbation theory, at 500 eV and Γ. They were interpolated to 4×4×4 wavevectors, with the long-ranged forces of the Born charges. A mode's diffusivity sums its couplings to the others by the heat flux, and we gave that sum's delta function a Gaussian's standard deviation of 1.3 meV, which is four spacings of the lower half of the modes. The modes have Bose–Einstein statistics, and the structure is frozen at every temperature. Anharmonicity, the long free paths of sound waves, any electrons' heat and a film's interfaces are left out.", "known_error": "It usually reads low, and it failed its check on films. For about 55 bulk oxide glasses at room temperature, it gave a median 0.8 of the measured value, and 0.65 to 1.1 for eight in ten. About a quarter of those were measured as diffusivities, which we multiplied by our own heat capacities. For 19 oxide and nitride films the median was 0.8 too, but that range was 0.5 to 1.6, and it predicted the changes between one laboratory's films no better than assuming none. In–Zn and In–Ga–Zn oxides read 0.45 to 0.75, and no oxide of Hf or Zr could be checked. Other temperatures are nearly unchecked, and the cold values can be much lower still, as Si₃N₄'s was at 100 K.", "at_300_k_w_per_m_k": 0.99, "along_x_y_and_z_at_300_k_w_per_m_k": [0.943, 1.01, 1.01], "by_temperature_w_per_m_k": {"100 K": 0.438, "150 K": 0.639, "200 K": 0.793, "250 K": 0.907, "300 K": 0.99, "400 K": 1.1, "500 K": 1.16, "600 K": 1.19}}, "dielectric_response": {"method": "Perturbation theory in r²SCAN+rVV10 by our DFT code, on a shifted 2×2×2 mesh, with the ions' part from the harmonic modes at Γ. One soft mode can dominate that part in a cell.", "known_error": "These weren't themselves checked against measurements. In 356 oxide cells both constants were a median 2% above those of a method in VASP, whose static constant erred by about 25% against measured oxides. That one was 1.6 to 1.8 times too high for five of nine films with much La or Zr, and only 0.4 to 0.6 of the four highest measured constants, those of Nb₂O₅, SrTa₂O₆, LaLuO₃ and a bismuth borate.", "electronic_dielectric_constant": 4.6, "static_dielectric_constant": 21.1, "mean_born_charges_e": {"Al": 3.04, "Hf": 5.12, "O": -2.45, "Ti": 4.84, "Zr": 5.3}}, "run_times": ["r²SCAN+rVV10 relaxation, perturbation theory with a field and Allen–Feldman sums in our DFT code (99 atoms): 676 s on 16 vCPUs (AMD EPYC)."]}